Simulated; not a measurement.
{"series": "Single impacts of O on a monolayer of MoS₂, along the normal, aimed at a point 0.1 Å from the highest Mo atom", "what_changes": "the impact's energy", "about": "These values are gathered from the members' own records, and the series may have further members that aren't given here. A pair of members is compared in the methods that have both. The methods disagree on it if two put it in opposite orders, each by more than any stated margin, and it's otherwise too close to tell if one is within that margin. Signs are counted likewise. A percentage is null where the mean size is within the margin. Agreement between methods doesn't show that they're right.", "quantities": [{"quantity": "the share of its energy that the projectile takes away, in %", "methods_and_checks": ["Each value is from one trajectory of a neutral atom into a slab at rest, by Born–Oppenheimer dynamics in VASP in the functional that is named. It hasn't been checked against measurements. The periodic cells are small, which can change what leaves and the damage. Such cells were tested against much larger ones with Ar, on a learned potential. Where either cell lost an atom off its top, both lost as many in about 70%. The counts of broken bonds differed by 28% of their mean. Bonds are judged by distance."], "members": [{"member": "5 eV", "note": "In r²SCAN: The O stays, and once relaxed lies 1.4 Å above the host's top, bonded to 1 S (1.48 Å). Nothing leaves within 565 fs. Once relaxed, the slab's remaining atoms are within 0.1 Å of their places, and no bond between them is broken or new. Its own record lists a doubt.", "r²SCAN": 0.0}, {"member": "25 eV", "note": "In r²SCAN: The O is reflected, and keeps 7.10 eV (28.4% of its energy). Nothing else leaves within 699 fs. No bond is left broken or new. Its own record lists a doubt.", "r²SCAN": 28.4}]}, {"quantity": "the projectile's greatest depth beneath the host's highest atom, in Å", "methods_and_checks": ["Each value is from one trajectory of a neutral atom into a slab at rest, by Born–Oppenheimer dynamics in VASP in the functional that is named. It hasn't been checked against measurements."], "members": [{"member": "5 eV", "note": "Its own record lists a doubt.", "r²SCAN": -0.02}, {"member": "25 eV", "note": "Its own record lists a doubt.", "r²SCAN": 0.41}]}, {"quantity": "the greatest kinetic energy of any of the slab's atoms, in eV", "methods_and_checks": ["Each value is from one trajectory of a neutral atom into a slab at rest, by Born–Oppenheimer dynamics in VASP in the functional that is named. It hasn't been checked against measurements."], "members": [{"member": "5 eV", "note": "Its own record lists a doubt.", "r²SCAN": 3.35}, {"member": "25 eV", "note": "Its own record lists a doubt.", "r²SCAN": 9.48}]}, {"quantity": "the potential energy at the step with the greatest force on the projectile, in eV", "methods_and_checks": ["Single points in VASP on structures from one r²SCAN trajectory for each member, counted from the slab at rest and the projectile far away. All the methods share those structures, and what an impact leaves is partly chance, so their agreement doesn't make a jump between members a trend. No such energy has been checked against a measurement."], "members": [{"member": "5 eV", "note": "Its own record lists a doubt.", "r²SCAN": 1.83, "r²SCAN+rVV10": 1.76, "PBEsol": 0.97, "RPBE": 2.13}, {"member": "25 eV", "note": "Its own record lists a doubt.", "r²SCAN": 20.02, "r²SCAN+rVV10": 19.91, "PBEsol": 18.64, "RPBE": 20.35}], "agreement": {"margin": 0.2, "all methods": {"on_each_member's_sign": {"agree": 2, "disagree": 0}, "on_each_pair's_order": {"agree": 1, "disagree": 0}}, "r²SCAN+rVV10 against r²SCAN": {"on_each_member's_sign": {"agree": 2, "disagree": 0}, "on_each_pair's_order": {"agree": 1, "disagree": 0}, "mean_difference": -0.09, "mean_absolute_difference_as_percent_of_the_mean_size": 0.8, "mean_absolute_difference_in_changes_between_members_as_percent_of_their_mean_size": 0.2}, "PBEsol against r²SCAN": {"on_each_member's_sign": {"agree": 2, "disagree": 0}, "on_each_pair's_order": {"agree": 1, "disagree": 0}, "mean_difference": -1.12, "mean_absolute_difference_as_percent_of_the_mean_size": 10.3, "mean_absolute_difference_in_changes_between_members_as_percent_of_their_mean_size": 2.9}, "RPBE against r²SCAN": {"on_each_member's_sign": {"agree": 2, "disagree": 0}, "on_each_pair's_order": {"agree": 1, "disagree": 0}, "mean_difference": 0.315, "mean_absolute_difference_as_percent_of_the_mean_size": 2.9, "mean_absolute_difference_in_changes_between_members_as_percent_of_their_mean_size": 0.2}}}]}